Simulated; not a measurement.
{"series": "A vacancy at the 30° Shockley partial in diamond-cubic elements", "what_changes": "the host", "about": "These values are gathered from the members' own records, and the series may have further members that aren't given here. A pair of members is compared in the methods that have both. The methods disagree on it if two put it in opposite orders, each by more than any stated margin, and it's otherwise too close to tell if one is within that margin. Signs are counted likewise. A percentage is null where the mean size is within the margin. Agreement between methods doesn't show that they're right.", "quantities": [{"quantity": "the binding energy at the best place found, with the Fermi level at mid-gap unless a note says otherwise, in eV (positive for attraction)", "methods_and_checks": ["Plane-wave PAW DFT, on periodic arrays of dislocations 1 to 4 nm apart. r²SCAN relaxed the structures, and the other methods are single points. This kind of calculation missed its small check against measurements. In Si, r²SCAN binds neutral O 44% and neutral B 90% more strongly than measured, and neutral Au 53% more weakly, though measurements average over sites. A weaker check of sites, mostly against images of nitride alloys, passed with 9 of 10: in eight cases in GaN, AlN and diamond (four from one experiment) r²SCAN puts the solute on the observed side of the core, as its size alone would, and in GaN it picks the dislocation that gathers more Al, but not the one that gathers more Mg. Binding energies in other hosts, and the charge levels, are unchecked."], "members": [{"member": "diamond", "note": "Its charge is −1 at the core and −1 in the perfect crystal.", "r²SCAN": 2.23, "HSE06": 2.18, "dielectric-dependent r²SCAN hybrid": 2.22}, {"member": "Si", "r²SCAN": 1.72, "HSE06": 1.83, "dielectric-dependent r²SCAN hybrid": 1.81}, {"member": "Ge", "note": "Its charge is −1 at the core and −2 in the perfect crystal. Its record lists doubts.", "r²SCAN": 1.25, "HSE06": 1.33, "dielectric-dependent r²SCAN hybrid": 1.33}], "agreement": {"margin": 0.03, "all methods": {"on_each_member's_sign": {"agree": 3, "disagree": 0}, "on_each_pair's_order": {"agree": 3, "disagree": 0}}, "HSE06 against r²SCAN": {"on_each_member's_sign": {"agree": 3, "disagree": 0}, "on_each_pair's_order": {"agree": 3, "disagree": 0}, "mean_difference": 0.0467, "mean_absolute_difference_as_percent_of_the_mean_size": 4.6, "mean_absolute_difference_in_changes_between_members_as_percent_of_their_mean_size": 16.3}, "dielectric-dependent r²SCAN hybrid against r²SCAN": {"on_each_member's_sign": {"agree": 3, "disagree": 0}, "on_each_pair's_order": {"agree": 3, "disagree": 0}, "mean_difference": 0.0533, "mean_absolute_difference_as_percent_of_the_mean_size": 3.5, "mean_absolute_difference_in_changes_between_members_as_percent_of_their_mean_size": 10.2}}}]}